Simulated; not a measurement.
{"series": "A molecule breaks one of a surface atom's bonds (the etchant: HF; the surface: α-cristobalite SiO₂(101) with 4.9 OCH₃ per nm²; the site: 1; the bond: to OCH₃; the atom's end groups: (OCH₃); the atom's bonds to the solid: 3)", "what_changes": "the proton's relay", "about": "These values are gathered from the members' own records, and the series may have further members that aren't given here. A pair of members is compared in the methods that have both. The methods disagree on it if two put it in opposite orders, each by more than any stated margin, and it's otherwise too close to tell if one is within that margin. Signs are counted likewise. A percentage is null where the mean size is within the margin. Agreement between methods doesn't show that they're right.", "quantities": [{"quantity": "the barrier from the lowest earlier minimum on the surface to the saddle, in eV", "methods_and_checks": ["Plane-wave PAW DFT on slabs in VASP 6.6.1, with no zero-point terms. A learned potential proposed the structures, r²SCAN+rVV10 converged them, and any other method is a single point on those. Where 17 saddles from the same search were set against experiments, mostly for small molecules on silicon and metals, r²SCAN+rVV10's energy from the gas was off by 0.38 eV on average (70% of their mean size), and too low in 16. Against seven measured activation energies of eliminations from silanes, halodisilanes and germanes in the gas, r²SCAN+rVV10 with zero-point terms was off by 0.18 eV on average (8%), and missed our mark on the changes between like reactions (0.28 eV off, or about 100% of their mean size). On those molecules ωB97M-V (7%) and CCSD(T) (5%) met our marks. The highest step of one atom's removal didn't predict the measured activation energies of eight whole etches of Si and SiO₂, and missed our mark. Three of those, all by halogens or their atoms, had a stage for which no path to a stable product was found, and the other five were off by 0.8 eV on average (about 80%). These checks, and any counts of repeated searches, are from calculations in our DFT code, another code. The quickest 26 of 28 steps that were searched afresh in both codes had the same sort of outcome, though in one a search found only a part of the path. Their r²SCAN+rVV10 barriers and other energies differed by a mean 0.018 eV (under 2%), and by at most 0.05 eV but for two reaction energies (0.13 and 0.28 eV), whose searches probably found different products. The other 2 weren't compared. RPBE has no dispersion term, so can put a state that dispersion binds, as it does a large adsorbed molecule, far too high. The methods' agreement is therefore also counted without it. A value “on a cluster” is a hybrid's on the slab, corrected to the named method on a cluster that is cut from it, and so isn't independent of that hybrid's."], "members": [{"member": "HF", "r²SCAN+rVV10": 0.87, "CCSD(T) on a cluster": 1.12, "HSE06-D3(BJ)": 1.04, "rev-vdW-DF2": 0.91, "RPBE": 1.33, "ωB97M-V on a cluster": 0.98}, {"member": "H₂O", "r²SCAN+rVV10": 0.86, "CCSD(T) on a cluster": 1.12, "HSE06-D3(BJ)": 1.06, "rev-vdW-DF2": 0.87, "RPBE": 1.37, "ωB97M-V on a cluster": 1.0}, {"member": "NH₃", "note": "Only a part of the step has a saddle."}, {"member": "none", "r²SCAN+rVV10": 1.19, "CCSD(T) on a cluster": 1.34, "HSE06-D3(BJ)": 1.26, "rev-vdW-DF2": 1.13, "RPBE": 1.31, "ωB97M-V on a cluster": 1.22}], "agreement": {"margin": 0.03, "all methods but CCSD(T) on a cluster and RPBE and ωB97M-V on a cluster": {"on_each_member's_sign": {"agree": 3, "disagree": 0}, "on_each_pair's_order": {"agree": 2, "disagree": 0, "too_close_to_tell": 1}}, "all methods": {"on_each_member's_sign": {"agree": 3, "disagree": 0}, "on_each_pair's_order": {"agree": 0, "disagree": 2, "too_close_to_tell": 1}}, "HSE06-D3(BJ) against r²SCAN+rVV10": {"on_each_member's_sign": {"agree": 3, "disagree": 0}, "on_each_pair's_order": {"agree": 2, "disagree": 0, "too_close_to_tell": 1}, "mean_difference": 0.147, "mean_absolute_difference_as_percent_of_the_mean_size": 15.1, "mean_absolute_difference_in_changes_between_members_as_percent_of_their_mean_size": 39.4}, "rev-vdW-DF2 against r²SCAN+rVV10": {"on_each_member's_sign": {"agree": 3, "disagree": 0}, "on_each_pair's_order": {"agree": 2, "disagree": 0, "too_close_to_tell": 1}, "mean_difference": -0.00333, "mean_absolute_difference_as_percent_of_the_mean_size": 3.8, "mean_absolute_difference_in_changes_between_members_as_percent_of_their_mean_size": 30.3}, "CCSD(T) on a cluster against r²SCAN+rVV10": {"on_each_member's_sign": {"agree": 3, "disagree": 0}, "on_each_pair's_order": {"agree": 2, "disagree": 0, "too_close_to_tell": 1}, "mean_difference": 0.22, "mean_absolute_difference_as_percent_of_the_mean_size": 22.6, "mean_absolute_difference_in_changes_between_members_as_percent_of_their_mean_size": 33.3}, "RPBE against r²SCAN+rVV10": {"on_each_member's_sign": {"agree": 3, "disagree": 0}, "on_each_pair's_order": {"agree": 0, "disagree": 1, "too_close_to_tell": 2}, "mean_difference": 0.363, "mean_absolute_difference_as_percent_of_the_mean_size": 37.3, "mean_absolute_difference_in_changes_between_members_as_percent_of_their_mean_size": 118.2}, "ωB97M-V on a cluster against r²SCAN+rVV10": {"on_each_member's_sign": {"agree": 3, "disagree": 0}, "on_each_pair's_order": {"agree": 2, "disagree": 0, "too_close_to_tell": 1}, "mean_difference": 0.0933, "mean_absolute_difference_as_percent_of_the_mean_size": 9.6, "mean_absolute_difference_in_changes_between_members_as_percent_of_their_mean_size": 33.3}}}, {"quantity": "the largest rise on the whole way from the reactants to the products, any desorption included, in eV", "methods_and_checks": ["Plane-wave PAW DFT on slabs in VASP 6.6.1, with no zero-point terms. A learned potential proposed the structures, r²SCAN+rVV10 converged them, and any other method is a single point on those. Where 17 saddles from the same search were set against experiments, mostly for small molecules on silicon and metals, r²SCAN+rVV10's energy from the gas was off by 0.38 eV on average (70% of their mean size), and too low in 16. Against seven measured activation energies of eliminations from silanes, halodisilanes and germanes in the gas, r²SCAN+rVV10 with zero-point terms was off by 0.18 eV on average (8%), and missed our mark on the changes between like reactions (0.28 eV off, or about 100% of their mean size). On those molecules ωB97M-V (7%) and CCSD(T) (5%) met our marks. The highest step of one atom's removal didn't predict the measured activation energies of eight whole etches of Si and SiO₂, and missed our mark. Three of those, all by halogens or their atoms, had a stage for which no path to a stable product was found, and the other five were off by 0.8 eV on average (about 80%). These checks, and any counts of repeated searches, are from calculations in our DFT code, another code. The quickest 26 of 28 steps that were searched afresh in both codes had the same sort of outcome, though in one a search found only a part of the path. Their r²SCAN+rVV10 barriers and other energies differed by a mean 0.018 eV (under 2%), and by at most 0.05 eV but for two reaction energies (0.13 and 0.28 eV), whose searches probably found different products. The other 2 weren't compared. RPBE has no dispersion term, so can put a state that dispersion binds, as it does a large adsorbed molecule, far too high. The methods' agreement is therefore also counted without it. A value “on a cluster” is a hybrid's on the slab, corrected to the named method on a cluster that is cut from it, and so isn't independent of that hybrid's."], "members": [{"member": "HF", "note": "It includes the relay's own desorption.", "r²SCAN+rVV10": 1.16, "CCSD(T) on a cluster": 1.12, "HSE06-D3(BJ)": 1.06, "rev-vdW-DF2": 1.08, "RPBE": 1.33, "ωB97M-V on a cluster": 1.04}, {"member": "H₂O", "note": "It includes the relay's own desorption.", "r²SCAN+rVV10": 1.05, "CCSD(T) on a cluster": 1.12, "HSE06-D3(BJ)": 1.06, "rev-vdW-DF2": 0.99, "RPBE": 1.37, "ωB97M-V on a cluster": 1.0}, {"member": "NH₃", "note": "Its own record lists a doubt. It counts from an adsorbed form off the path, in which one gas lies 5.2 Å from the nearest of the surface's reacting atoms, and 0.11 eV of it in r²SCAN+rVV10 is only the rise from there to the path's start. It includes the relay's own desorption.", "r²SCAN+rVV10": 0.92, "HSE06-D3(BJ)": 0.82, "rev-vdW-DF2": 0.87, "RPBE": 0.92}, {"member": "none", "r²SCAN+rVV10": 1.19, "CCSD(T) on a cluster": 1.34, "HSE06-D3(BJ)": 1.26, "rev-vdW-DF2": 1.13, "RPBE": 1.31, "ωB97M-V on a cluster": 1.22}], "agreement": {"margin": 0.03, "all methods but CCSD(T) on a cluster and RPBE and ωB97M-V on a cluster": {"on_each_member's_sign": {"agree": 4, "disagree": 0}, "on_each_pair's_order": {"agree": 4, "disagree": 0, "too_close_to_tell": 2}}, "all methods": {"on_each_member's_sign": {"agree": 4, "disagree": 0}, "on_each_pair's_order": {"agree": 3, "disagree": 2, "too_close_to_tell": 1}}, "HSE06-D3(BJ) against r²SCAN+rVV10": {"on_each_member's_sign": {"agree": 4, "disagree": 0}, "on_each_pair's_order": {"agree": 4, "disagree": 0, "too_close_to_tell": 2}, "mean_difference": -0.03, "mean_absolute_difference_as_percent_of_the_mean_size": 6.5, "mean_absolute_difference_in_changes_between_members_as_percent_of_their_mean_size": 67.4}, "rev-vdW-DF2 against r²SCAN+rVV10": {"on_each_member's_sign": {"agree": 4, "disagree": 0}, "on_each_pair's_order": {"agree": 5, "disagree": 0, "too_close_to_tell": 1}, "mean_difference": -0.0625, "mean_absolute_difference_as_percent_of_the_mean_size": 5.8, "mean_absolute_difference_in_changes_between_members_as_percent_of_their_mean_size": 9.8}, "RPBE against r²SCAN+rVV10": {"on_each_member's_sign": {"agree": 4, "disagree": 0}, "on_each_pair's_order": {"agree": 3, "disagree": 2, "too_close_to_tell": 1}, "mean_difference": 0.153, "mean_absolute_difference_as_percent_of_the_mean_size": 14.1, "mean_absolute_difference_in_changes_between_members_as_percent_of_their_mean_size": 109.8}, "CCSD(T) on a cluster against r²SCAN+rVV10": {"on_each_member's_sign": {"agree": 3, "disagree": 0}, "on_each_pair's_order": {"agree": 1, "disagree": 0, "too_close_to_tell": 2}, "mean_difference": 0.06, "mean_absolute_difference_as_percent_of_the_mean_size": 7.6, "mean_absolute_difference_in_changes_between_members_as_percent_of_their_mean_size": 135.7}, "ωB97M-V on a cluster against r²SCAN+rVV10": {"on_each_member's_sign": {"agree": 3, "disagree": 0}, "on_each_pair's_order": {"agree": 2, "disagree": 0, "too_close_to_tell": 1}, "mean_difference": -0.0467, "mean_absolute_difference_as_percent_of_the_mean_size": 5.9, "mean_absolute_difference_in_changes_between_members_as_percent_of_their_mean_size": 107.1}}}, {"quantity": "the saddle's energy from the gas, in eV", "methods_and_checks": ["Plane-wave PAW DFT on slabs in VASP 6.6.1, with no zero-point terms. A learned potential proposed the structures, r²SCAN+rVV10 converged them, and any other method is a single point on those. Where 17 saddles from the same search were set against experiments, mostly for small molecules on silicon and metals, r²SCAN+rVV10's energy from the gas was off by 0.38 eV on average (70% of their mean size), and too low in 16. Against seven measured activation energies of eliminations from silanes, halodisilanes and germanes in the gas, r²SCAN+rVV10 with zero-point terms was off by 0.18 eV on average (8%), and missed our mark on the changes between like reactions (0.28 eV off, or about 100% of their mean size). On those molecules ωB97M-V (7%) and CCSD(T) (5%) met our marks. The highest step of one atom's removal didn't predict the measured activation energies of eight whole etches of Si and SiO₂, and missed our mark. Three of those, all by halogens or their atoms, had a stage for which no path to a stable product was found, and the other five were off by 0.8 eV on average (about 80%). These checks, and any counts of repeated searches, are from calculations in our DFT code, another code. The quickest 26 of 28 steps that were searched afresh in both codes had the same sort of outcome, though in one a search found only a part of the path. Their r²SCAN+rVV10 barriers and other energies differed by a mean 0.018 eV (under 2%), and by at most 0.05 eV but for two reaction energies (0.13 and 0.28 eV), whose searches probably found different products. The other 2 weren't compared. RPBE has no dispersion term, so can put a state that dispersion binds, as it does a large adsorbed molecule, far too high. The methods' agreement is therefore also counted without it. A value “on a cluster” is a hybrid's on the slab, corrected to the named method on a cluster that is cut from it, and so isn't independent of that hybrid's."], "members": [{"member": "HF", "r²SCAN+rVV10": -0.18, "CCSD(T) on a cluster": 0.27, "HSE06-D3(BJ)": 0.11, "rev-vdW-DF2": -0.06, "RPBE": 0.82, "ωB97M-V on a cluster": 0.09}, {"member": "H₂O", "r²SCAN+rVV10": -0.35, "CCSD(T) on a cluster": 0.12, "HSE06-D3(BJ)": -0.03, "rev-vdW-DF2": -0.24, "RPBE": 0.81, "ωB97M-V on a cluster": -0.05}, {"member": "NH₃", "note": "Only a part of the step has a saddle."}, {"member": "none", "r²SCAN+rVV10": 0.63, "CCSD(T) on a cluster": 0.92, "HSE06-D3(BJ)": 0.81, "rev-vdW-DF2": 0.66, "RPBE": 1.16, "ωB97M-V on a cluster": 0.79}], "agreement": {"margin": 0.03, "all methods but CCSD(T) on a cluster and RPBE and ωB97M-V on a cluster": {"on_each_member's_sign": {"agree": 1, "disagree": 1, "too_close_to_tell": 1}, "on_each_pair's_order": {"agree": 3, "disagree": 0}}, "all methods": {"on_each_member's_sign": {"agree": 1, "disagree": 2}, "on_each_pair's_order": {"agree": 2, "disagree": 0, "too_close_to_tell": 1}}, "HSE06-D3(BJ) against r²SCAN+rVV10": {"on_each_member's_sign": {"agree": 1, "disagree": 1, "too_close_to_tell": 1}, "on_each_pair's_order": {"agree": 3, "disagree": 0}, "mean_difference": 0.263, "mean_absolute_difference_as_percent_of_the_mean_size": 68.1, "mean_absolute_difference_in_changes_between_members_as_percent_of_their_mean_size": 14.3}, "rev-vdW-DF2 against r²SCAN+rVV10": {"on_each_member's_sign": {"agree": 3, "disagree": 0}, "on_each_pair's_order": {"agree": 3, "disagree": 0}, "mean_difference": 0.0867, "mean_absolute_difference_as_percent_of_the_mean_size": 22.4, "mean_absolute_difference_in_changes_between_members_as_percent_of_their_mean_size": 9.2}, "CCSD(T) on a cluster against r²SCAN+rVV10": {"on_each_member's_sign": {"agree": 1, "disagree": 2}, "on_each_pair's_order": {"agree": 3, "disagree": 0}, "mean_difference": 0.403, "mean_absolute_difference_as_percent_of_the_mean_size": 104.3, "mean_absolute_difference_in_changes_between_members_as_percent_of_their_mean_size": 18.4}, "RPBE against r²SCAN+rVV10": {"on_each_member's_sign": {"agree": 1, "disagree": 2}, "on_each_pair's_order": {"agree": 2, "disagree": 0, "too_close_to_tell": 1}, "mean_difference": 0.897, "mean_absolute_difference_as_percent_of_the_mean_size": 231.9, "mean_absolute_difference_in_changes_between_members_as_percent_of_their_mean_size": 64.3}, "ωB97M-V on a cluster against r²SCAN+rVV10": {"on_each_member's_sign": {"agree": 2, "disagree": 1}, "on_each_pair's_order": {"agree": 3, "disagree": 0}, "mean_difference": 0.243, "mean_absolute_difference_as_percent_of_the_mean_size": 62.9, "mean_absolute_difference_in_changes_between_members_as_percent_of_their_mean_size": 14.3}}}, {"quantity": "the adsorption energy, in eV", "methods_and_checks": ["Plane-wave PAW DFT on slabs in VASP 6.6.1, with no zero-point terms. A learned potential proposed the structures, r²SCAN+rVV10 converged them, and any other method is a single point on those. Where 17 saddles from the same search were set against experiments, mostly for small molecules on silicon and metals, r²SCAN+rVV10's energy from the gas was off by 0.38 eV on average (70% of their mean size), and too low in 16. Against seven measured activation energies of eliminations from silanes, halodisilanes and germanes in the gas, r²SCAN+rVV10 with zero-point terms was off by 0.18 eV on average (8%), and missed our mark on the changes between like reactions (0.28 eV off, or about 100% of their mean size). On those molecules ωB97M-V (7%) and CCSD(T) (5%) met our marks. The highest step of one atom's removal didn't predict the measured activation energies of eight whole etches of Si and SiO₂, and missed our mark. Three of those, all by halogens or their atoms, had a stage for which no path to a stable product was found, and the other five were off by 0.8 eV on average (about 80%). These checks, and any counts of repeated searches, are from calculations in our DFT code, another code. The quickest 26 of 28 steps that were searched afresh in both codes had the same sort of outcome, though in one a search found only a part of the path. Their r²SCAN+rVV10 barriers and other energies differed by a mean 0.018 eV (under 2%), and by at most 0.05 eV but for two reaction energies (0.13 and 0.28 eV), whose searches probably found different products. The other 2 weren't compared. RPBE has no dispersion term, so can put a state that dispersion binds, as it does a large adsorbed molecule, far too high. The methods' agreement is therefore also counted without it. A value “on a cluster” is a hybrid's on the slab, corrected to the named method on a cluster that is cut from it, and so isn't independent of that hybrid's."], "members": [{"member": "HF", "r²SCAN+rVV10": -1.06, "CCSD(T) on a cluster": -0.84, "HSE06-D3(BJ)": -0.94, "rev-vdW-DF2": -0.97, "RPBE": -0.51, "ωB97M-V on a cluster": -0.89}, {"member": "H₂O", "r²SCAN+rVV10": -1.21, "CCSD(T) on a cluster": -1.0, "HSE06-D3(BJ)": -1.1, "rev-vdW-DF2": -1.11, "RPBE": -0.57, "ωB97M-V on a cluster": -1.05}, {"member": "NH₃", "note": "Its own record lists a doubt.", "r²SCAN+rVV10": -1.2, "HSE06-D3(BJ)": -1.06, "rev-vdW-DF2": -1.09, "RPBE": -0.34}, {"member": "none", "r²SCAN+rVV10": -0.56, "CCSD(T) on a cluster": -0.43, "HSE06-D3(BJ)": -0.45, "rev-vdW-DF2": -0.47, "RPBE": -0.15, "ωB97M-V on a cluster": -0.44}], "agreement": {"margin": 0.03, "all methods but CCSD(T) on a cluster and RPBE and ωB97M-V on a cluster": {"on_each_member's_sign": {"agree": 4, "disagree": 0}, "on_each_pair's_order": {"agree": 5, "disagree": 0, "too_close_to_tell": 1}}, "all methods": {"on_each_member's_sign": {"agree": 4, "disagree": 0}, "on_each_pair's_order": {"agree": 4, "disagree": 1, "too_close_to_tell": 1}}, "HSE06-D3(BJ) against r²SCAN+rVV10": {"on_each_member's_sign": {"agree": 4, "disagree": 0}, "on_each_pair's_order": {"agree": 5, "disagree": 0, "too_close_to_tell": 1}, "mean_difference": 0.12, "mean_absolute_difference_as_percent_of_the_mean_size": 11.9, "mean_absolute_difference_in_changes_between_members_as_percent_of_their_mean_size": 4.8}, "rev-vdW-DF2 against r²SCAN+rVV10": {"on_each_member's_sign": {"agree": 4, "disagree": 0}, "on_each_pair's_order": {"agree": 5, "disagree": 0, "too_close_to_tell": 1}, "mean_difference": 0.0975, "mean_absolute_difference_as_percent_of_the_mean_size": 9.7, "mean_absolute_difference_in_changes_between_members_as_percent_of_their_mean_size": 3.3}, "RPBE against r²SCAN+rVV10": {"on_each_member's_sign": {"agree": 4, "disagree": 0}, "on_each_pair's_order": {"agree": 4, "disagree": 1, "too_close_to_tell": 1}, "mean_difference": 0.615, "mean_absolute_difference_as_percent_of_the_mean_size": 61.0, "mean_absolute_difference_in_changes_between_members_as_percent_of_their_mean_size": 68.9}, "CCSD(T) on a cluster against r²SCAN+rVV10": {"on_each_member's_sign": {"agree": 3, "disagree": 0}, "on_each_pair's_order": {"agree": 3, "disagree": 0}, "mean_difference": 0.187, "mean_absolute_difference_as_percent_of_the_mean_size": 19.8, "mean_absolute_difference_in_changes_between_members_as_percent_of_their_mean_size": 13.8}, "ωB97M-V on a cluster against r²SCAN+rVV10": {"on_each_member's_sign": {"agree": 3, "disagree": 0}, "on_each_pair's_order": {"agree": 3, "disagree": 0}, "mean_difference": 0.15, "mean_absolute_difference_as_percent_of_the_mean_size": 15.9, "mean_absolute_difference_in_changes_between_members_as_percent_of_their_mean_size": 7.7}}}, {"quantity": "the reaction energy, in eV", "methods_and_checks": ["Plane-wave PAW DFT on slabs in VASP 6.6.1, with no zero-point terms. A learned potential proposed the structures, r²SCAN+rVV10 converged them, and any other method is a single point on those. Where 17 saddles from the same search were set against experiments, mostly for small molecules on silicon and metals, r²SCAN+rVV10's energy from the gas was off by 0.38 eV on average (70% of their mean size), and too low in 16. Against seven measured activation energies of eliminations from silanes, halodisilanes and germanes in the gas, r²SCAN+rVV10 with zero-point terms was off by 0.18 eV on average (8%), and missed our mark on the changes between like reactions (0.28 eV off, or about 100% of their mean size). On those molecules ωB97M-V (7%) and CCSD(T) (5%) met our marks. The highest step of one atom's removal didn't predict the measured activation energies of eight whole etches of Si and SiO₂, and missed our mark. Three of those, all by halogens or their atoms, had a stage for which no path to a stable product was found, and the other five were off by 0.8 eV on average (about 80%). These checks, and any counts of repeated searches, are from calculations in our DFT code, another code. The quickest 26 of 28 steps that were searched afresh in both codes had the same sort of outcome, though in one a search found only a part of the path. Their r²SCAN+rVV10 barriers and other energies differed by a mean 0.018 eV (under 2%), and by at most 0.05 eV but for two reaction energies (0.13 and 0.28 eV), whose searches probably found different products. The other 2 weren't compared. RPBE has no dispersion term, so can put a state that dispersion binds, as it does a large adsorbed molecule, far too high. The methods' agreement is therefore also counted without it. A value “on a cluster” is a hybrid's on the slab, corrected to the named method on a cluster that is cut from it, and so isn't independent of that hybrid's. A relay comes back unchanged, so it can't change this energy. Any differences here only show which forms of the surface and the product each case's search found."], "members": [{"member": "HF", "r²SCAN+rVV10": -0.29, "CCSD(T) on a cluster": -0.25, "HSE06-D3(BJ)": -0.25, "rev-vdW-DF2": -0.24, "RPBE": -0.58, "ωB97M-V on a cluster": -0.25}, {"member": "H₂O", "note": "It's to the lowest product found. The path's own is -0.16 eV in r²SCAN+rVV10.", "r²SCAN+rVV10": -0.29, "HSE06-D3(BJ)": -0.25, "rev-vdW-DF2": -0.24, "RPBE": -0.57}, {"member": "NH₃", "note": "Its own record lists a doubt.", "r²SCAN+rVV10": -0.28, "CCSD(T) on a cluster": -0.23, "HSE06-D3(BJ)": -0.23, "rev-vdW-DF2": -0.23, "RPBE": -0.55, "ωB97M-V on a cluster": -0.23}, {"member": "none", "r²SCAN+rVV10": -0.29, "CCSD(T) on a cluster": -0.25, "HSE06-D3(BJ)": -0.25, "rev-vdW-DF2": -0.24, "RPBE": -0.57, "ωB97M-V on a cluster": -0.25}], "agreement": {"margin": 0.03, "all methods but CCSD(T) on a cluster and RPBE and ωB97M-V on a cluster": {"on_each_member's_sign": {"agree": 4, "disagree": 0}, "on_each_pair's_order": {"agree": 0, "disagree": 0, "too_close_to_tell": 6}}, "all methods": {"on_each_member's_sign": {"agree": 4, "disagree": 0}, "on_each_pair's_order": {"agree": 0, "disagree": 0, "too_close_to_tell": 6}}, "HSE06-D3(BJ) against r²SCAN+rVV10": {"on_each_member's_sign": {"agree": 4, "disagree": 0}, "on_each_pair's_order": {"agree": 0, "disagree": 0, "too_close_to_tell": 6}, "mean_difference": 0.0425, "mean_absolute_difference_as_percent_of_the_mean_size": 14.8, "mean_absolute_difference_in_changes_between_members_as_percent_of_their_mean_size": null}, "rev-vdW-DF2 against r²SCAN+rVV10": {"on_each_member's_sign": {"agree": 4, "disagree": 0}, "on_each_pair's_order": {"agree": 0, "disagree": 0, "too_close_to_tell": 6}, "mean_difference": 0.05, "mean_absolute_difference_as_percent_of_the_mean_size": 17.4, "mean_absolute_difference_in_changes_between_members_as_percent_of_their_mean_size": null}, "RPBE against r²SCAN+rVV10": {"on_each_member's_sign": {"agree": 4, "disagree": 0}, "on_each_pair's_order": {"agree": 0, "disagree": 0, "too_close_to_tell": 6}, "mean_difference": -0.28, "mean_absolute_difference_as_percent_of_the_mean_size": 97.4, "mean_absolute_difference_in_changes_between_members_as_percent_of_their_mean_size": null}, "CCSD(T) on a cluster against r²SCAN+rVV10": {"on_each_member's_sign": {"agree": 3, "disagree": 0}, "on_each_pair's_order": {"agree": 0, "disagree": 0, "too_close_to_tell": 3}, "mean_difference": 0.0433, "mean_absolute_difference_as_percent_of_the_mean_size": 15.1, "mean_absolute_difference_in_changes_between_members_as_percent_of_their_mean_size": null}, "ωB97M-V on a cluster against r²SCAN+rVV10": {"on_each_member's_sign": {"agree": 3, "disagree": 0}, "on_each_pair's_order": {"agree": 0, "disagree": 0, "too_close_to_tell": 3}, "mean_difference": 0.0433, "mean_absolute_difference_as_percent_of_the_mean_size": 15.1, "mean_absolute_difference_in_changes_between_members_as_percent_of_their_mean_size": null}}}]}